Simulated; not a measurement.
{"formula": "Ag2PdO2", "space_group": "Immm", "property": "the band gap in LAK, TASK, mTASK or HLE17, semilocal stand-ins for a hybrid", "method": {"name": "a meta-GGA made for gaps, starting from the crystal as relaxed in r²SCAN", "program": "VASP 6.6.1", "settings": {"functional": "HLE17"}, "run_in": "HLE17", "in_general": "Each meta-GGA is self-consistent on the ground state's structure and magnetic order, without spin–orbit coupling. In our tests against measured gaps, mean errors for s–p semiconductors and wide-gap insulators were: TASK +0.1 and −0.5 eV, mTASK +0.4 and +0.5, LAK −0.2 and −2.4, HLE17 −0.3 and −1.7, and r²SCAN −0.6 and −2.5. All were low for oxides with empty d shells, and TASK averaged −0.7 in oxides and fluorides. VASP gives the levels, and our own scripts find the band edges. Any check in GPAW calls Libxc through a wrapper of our own for LAK and HLE17, and makes some of its PAW files afresh.", "caveats": ["HLE17's authors scaled its exchange and correlation empirically, partly to match semiconductors' measured band gaps, and this crystal may have been among those used."]}, "values": {"band_gap_in_HLE17_in_eV": 0.61, "excess_of_the_least_direct_gap_over_the_band_gap_in_HLE17_in_eV": 0.78}, "structure": {"cell": {"a": 3.01, "b": 4.554, "c": 9.938}, "sites": [["Ag", "4i", 0, 0, 0.3576], ["Pd", "2a", 0, 0, 0], ["O", "4j", 0.5, 0, 0.1392]], "relaxed_in": "r²SCAN", "starting_structure": "a measured one from the Crystallography Open Database"}, "notes_on_the_results": {"notes": ["Band gap in HLE17, by VASP, on the structure that r²SCAN gave: 0.61 eV, indirect, from the zone-boundary point k = (0.5, 0.5, 0.5) to Γ. The least direct gap is 1.39 eV, at Γ. Here k is in the reciprocal axes of the conventional cell.", "Band gap in r²SCAN itself, by our DFT code in the ground state: 0.26 eV, indirect, from the zone-boundary point k = (0.5, 0.5, 0.5) to Γ."]}, "run_times": {"this_calculation": ["VASP, HLE17 ground state and band-edge search (5 atoms, 320 k-points): 1.9 min on 16 vCPUs (Intel Xeon)."]}}